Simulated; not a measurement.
{"material": "amorphous Al₂Ti₂O₇ on SiGe", "family": "amorphous insulators on silicon, germanium and other cubic channels", "design": {"channel": "SiGe", "host": "Al", "guest": "Ti", "share": 0.5, "nitrogen": 0}, "what": "one periodic stack of amorphous Al₂Ti₂O₇ and SiGe(001), with two interfaces", "formula": "Al24Ti24Ge44O100Si44", "method": "A stack is periodic, with two abrupt interfaces on SiGe(001), and has no native oxide, interlayer, hydrogen or fixed charge. The insulator has just enough extra anions to take the electrons of the faces' cut bonds. The channel is an unstrained, ordered cell of eight atoms, and not a random alloy. The insulator was melted and quenched between the faces by the learned potential PET-MAD, with every mass set to 25 u, under restraints that keep the channel whole, its back bonds free of anions, the anions apart and the film unpolarised. Then r²SCAN relaxed it for up to about eight steps at one k-point, with the channel's inner planes held, and lined up the two sides by the potentials at their atoms. The insulator's edges are medians over 6 cells of the glass alone, which PET-MAD quenched and r²SCAN relaxed. They are from PBE0 with 1/ε∞ of exact exchange, in one snapshot of PET-MAD's zero-point and 300 K vibrations. The channel's edges are HSE06's at r²SCAN's lattice, with the valence edge raised as spin–orbit coupling raises r²SCAN's. The code is our DFT code, but for the channel's lattice and spin–orbit shift and the glass's ε∞, which are VASP's.", "check_against_measurements": {"summary": "This method failed its check, against internal photoemission from one group on 12 channels and photoemission from seven groups on silicon. Between channels, a change in the insulator's conduction edge over the channel's valence edge was 0.68 eV off (root mean square), where 0.5 was allowed and predicting no change gives 0.70. A change of insulator was 0.69 eV off for electrons, against 0.64, and 0.87 for holes, against 0.92. Without silica, both were about twice as far off as predicting no change. Against internal photoemission, the conduction edges of insulators other than silica lay 0.5 eV too low on silicon, on average, and 0.5 eV too high on germanium. Barriers for holes were 0.7 eV too high on average, and Al₂O₃'s and HfO₂'s on silicon 0.9 to 2.3 eV too high. Nine of the alloy channels weren't compared, SiGe among them. The channel's gap, which the barrier for electrons subtracts, is unchecked, as are the density, the permittivity and the bonds.", "properties": {}}, "caveats": ["The potential feels no long-range field, and it sets where the ions near the interface end up, and so the interface's dipole. Melting eight pairs again in r²SCAN moved their mean barriers by up to 0.7 eV, and the standard errors leave that out.", "A stack has a gap if r²SCAN gives it over 0.3 eV at its one k-point. The others are averaged in, and the mean is unsound if they are the majority.", "By our own rule, a cell is partly crystallised if its cations' strongest Bragg peak is over half a perfect crystal's. Glassy ones have 0.15 to 0.4 of it, and some lie between.", "The hybrid's gaps of these glasses can miss those of real films by about 2 eV either way. Silica's is 9.9 eV against a measured 8.9 (Afanas'ev and Stesmans, 2000)."], "this_stack": {"electron_barrier_ev": 1.797, "hole_barrier_ev": 2.885, "r2scan_gap_at_one_k_point_ev": 0.456}, "mean_of_all_stacks": {"electron_barrier_ev": 1.035, "hole_barrier_ev": 3.654, "percent_with_a_gap": 80.0}, "partly_crystallised": false, "strongest_bragg_peak_of_the_cations": 0.281, "mean_atom_of_the_channel_faces": {"bonds_to_insulator_anions": 1.875, "bonds_to_insulator_cations": 0.0, "bonds_along_the_face": 0.0, "share_with_under_four_bonds": 0.125}, "largest_force_left_ev_angstrom": 0.122, "quench_ps": 14.4, "structure_from_learned_potential": {"lattice_angstrom": [[11.106, 0.0, 0.0], [0.0, 11.106, 0.0], [0.0, 0.0, 32.069]], "sites_fractional": [["Si", 0.9847, 0.9686, 0.4328], ["Ge", 0.2876, 0.2588, 0.4323], ["Si", 0.0178, 0.508, 0.4294], ["Ge", 0.2334, 0.7202, 0.4364], ["Si", 0.524, 0.0137, 0.4296], ["Ge", 0.7291, 0.2346, 0.4337], ["Si", 0.4931, 0.4712, 0.4307], ["Ge", 0.7616, 0.7605, 0.4431], ["Si", 0.1293, 0.3669, 0.3906], ["Ge", 0.388, 0.1194, 0.3856], ["Si", 0.1223, 0.8657, 0.3903], ["Ge", 0.3851, 0.6198, 0.3914], ["Si", 0.623, 0.3687, 0.386], ["Ge", 0.8846, 0.1222, 0.3925], ["Si", 0.6279, 0.8672, 0.3908], ["Ge", 0.8737, 0.6247, 0.3916], ["Si", 0.0043, 0.2474, 0.3477], ["Ge", 0.245, 0.9974, 0.3476], ["Si", 0.0012, 0.7446, 0.3465], ["Ge", 0.2488, 0.4997, 0.3474], ["Si", 0.5031, 0.2485, 0.3434], ["Ge", 0.7484, 0.0015, 0.3481], ["Si", 0.5034, 0.7489, 0.3476], ["Ge", 0.7479, 0.5015, 0.347], ["Si", 0.1223, 0.125, 0.303], ["Ge", 0.3778, 0.375, 0.303], ["Si", 0.1223, 0.625, 0.303], ["Ge", 0.3778, 0.875, 0.303], ["Si", 0.6223, 0.125, 0.303], ["Ge", 0.8778, 0.375, 0.303], ["Si", 0.6223, 0.625, 0.303], ["Ge", 0.8778, 0.875, 0.303], ["Si", 0.0027, 0.0, 0.2597], ["Ge", 0.2472, 0.25, 0.2597], ["Si", 0.0027, 0.5, 0.2597], ["Ge", 0.2472, 0.75, 0.2597], ["Si", 0.5027, 0.0, 0.2597], ["Ge", 0.7472, 0.25, 0.2597], ["Si", 0.5027, 0.5, 0.2597], ["Ge", 0.7472, 0.75, 0.2597], ["Si", 0.1223, 0.375, 0.2164], ["Ge", 0.3778, 0.125, 0.2164], ["Si", 0.1223, 0.875, 0.2164], ["Ge", 0.3778, 0.625, 0.2164], ["Si", 0.6223, 0.375, 0.2164], ["Ge", 0.8778, 0.125, 0.2164], ["Si", 0.6223, 0.875, 0.2164], ["Ge", 0.8778, 0.625, 0.2164], ["Si", 0.0027, 0.25, 0.1732], ["Ge", 0.2472, 0.0, 0.1732], ["Si", 0.0027, 0.75, 0.1732], ["Ge", 0.2472, 0.5, 0.1732], ["Si", 0.5027, 0.25, 0.1732], ["Ge", 0.7472, 0.0, 0.1732], ["Si", 0.5027, 0.75, 0.1732], ["Ge", 0.7472, 0.5, 0.1732], ["Si", 0.1223, 0.125, 0.1299], ["Ge", 0.3778, 0.375, 0.1299], ["Si", 0.1223, 0.625, 0.1299], ["Ge", 0.3778, 0.875, 0.1299], ["Si", 0.6223, 0.125, 0.1299], ["Ge", 0.8778, 0.375, 0.1299], ["Si", 0.6223, 0.625, 0.1299], ["Ge", 0.8778, 0.875, 0.1299], ["Si", 0.0011, 0.0024, 0.0873], ["Ge", 0.2499, 0.2472, 0.0866], ["Si", 0.0034, 0.5004, 0.0855], ["Ge", 0.2486, 0.7474, 0.0851], ["Si", 0.5046, 0.9984, 0.0851], ["Ge", 0.7469, 0.2504, 0.0843], ["Si", 0.5051, 0.4998, 0.0864], ["Ge", 0.7463, 0.7513, 0.0867], ["Si", 0.1257, 0.3722, 0.0439], ["Ge", 0.3879, 0.1296, 0.0414], ["Si", 0.1149, 0.8721, 0.0446], ["Ge", 0.3888, 0.6293, 0.0428], ["Si", 0.6168, 0.3734, 0.0406], ["Ge", 0.8828, 0.1274, 0.0424], ["Si", 0.6215, 0.872, 0.0413], ["Ge", 0.8818, 0.6332, 0.0438], ["Si", 0.0306, 0.2283, 0.0002], ["Ge", 0.2337, 0.0103, 0.0041], ["Si", 0.9746, 0.7783, 0.9984], ["Ge", 0.2745, 0.4825, 0.0033], ["Si", 0.4802, 0.272, 0.9936], ["Ge", 0.7639, 0.9884, 0.9998], ["Si", 0.519, 0.7361, 0.9947], ["Ge", 0.7299, 0.5277, 0.0035], ["O", 0.5572, 0.9836, 0.6413], ["O", 0.531, 0.2071, 0.9535], ["O", 0.9598, 0.6974, 0.5708], ["Al", 0.7509, 0.0744, 0.8322], ["Ti", 0.621, 0.518, 0.7644], ["O", 0.9579, 0.8514, 0.8807], ["O", 0.6309, 0.1069, 0.4407], ["O", 0.7563, 0.4857, 0.7895], ["O", 0.2341, 0.0266, 0.5389], ["O", 0.7603, 0.1394, 0.7793], ["Al", 0.9965, 0.922, 0.8304], ["O", 0.4419, 0.0217, 0.5647], ["Ti", 0.5364, 0.7932, 0.7383], ["O", 0.1479, 0.8821, 0.8298], ["Ti", 0.3846, 0.0819, 0.5107], ["O", 0.2351, 0.5562, 0.9578], ["Al", 0.6682, 0.1698, 0.9281], ["O", 0.0162, 0.4571, 0.641], ["O", 0.9686, 0.8439, 0.6989], ["O", 0.0359, 0.734, 0.9564], ["O", 0.3059, 0.4721, 0.8729], ["O", 0.4392, 0.5914, 0.5401], ["O", 0.6409, 0.5686, 0.7094], ["O", 0.2081, 0.4582, 0.5129], ["O", 0.4527, 0.8049, 0.9568], ["Ti", 0.0608, 0.3816, 0.5166], ["O", 0.6255, 0.7719, 0.6006], ["O", 0.3149, 0.0905, 0.6232], ["Ti", 0.2717, 0.2571, 0.6247], ["O", 0.0464, 0.224, 0.5178], ["O", 0.9134, 0.2746, 0.8728], ["O", 0.8424, 0.7002, 0.8255], ["O", 0.3077, 0.6482, 0.6607], ["O", 0.3907, 0.3779, 0.4467], ["O", 0.5295, 0.5294, 0.6383], ["Ti", 0.8914, 0.3675, 0.9165], ["O", 0.2913, 0.2121, 0.7509], ["Al", 0.8123, 0.7915, 0.8703], ["O", 0.5034, 0.1953, 0.5118], ["O", 0.7667, 0.857, 0.5371], ["O", 0.888, 0.3272, 0.7046], ["O", 0.1806, 0.9773, 0.745], ["O", 0.5825, 0.042, 0.8099], ["O", 0.4386, 0.0174, 0.8923], ["O", 0.2758, 0.1783, 0.4795], ["O", 0.4763, 0.249, 0.6551], ["Ti", 0.3236, 0.0389, 0.757], ["O", 0.8714, 0.8741, 0.9861], ["Al", 0.0198, 0.9531, 0.7349], ["O", 0.0712, 0.689, 0.6408], ["O", 0.0683, 0.0216, 0.4681], ["O", 0.7268, 0.297, 0.4841], ["Ti", 0.8262, 0.983, 0.5612], ["Al", 0.8005, 0.2694, 0.6621], ["O", 0.5611, 0.4876, 0.8909], ["Al", 0.6852, 0.5402, 0.6586], ["O", 0.6573, 0.1379, 0.8732], ["O", 0.0488, 0.4526, 0.9065], ["O", 0.8138, 0.5014, 0.8765], ["Ti", 0.693, 0.5613, 0.9099], ["Al", 0.2974, 0.2485, 0.8081], ["O", 0.9598, 0.0909, 0.7265], ["Al", 0.3558, 0.5398, 0.7735], ["O", 0.7535, 0.2965, 0.9335], ["Al", 0.6356, 0.0577, 0.7575], ["Al", 0.9939, 0.2079, 0.834], ["O", 0.426, 0.9016, 0.753], ["O", 0.9277, 0.0652, 0.8361], ["O", 0.7174, 0.6215, 0.5423], ["Ti", 0.2786, 0.5963, 0.5304], ["O", 0.1453, 0.2539, 0.8278], ["Al", 0.2552, 0.3501, 0.7244], ["Ti", 0.5662, 0.2459, 0.7052], ["O", 0.1977, 0.6227, 0.5806], ["O", 0.1152, 0.612, 0.4385], ["O", 0.1481, 0.6829, 0.8802], ["O", 0.6141, 0.6304, 0.9795], ["O", 0.6091, 0.4016, 0.5556], ["Al", 0.2901, 0.963, 0.5876], ["O", 0.2666, 0.4043, 0.7878], ["Ti", 0.4352, 0.5951, 0.6857], ["Al", 0.0108, 0.8452, 0.5841], ["O", 0.7475, 0.1112, 0.5398], ["O", 0.138, 0.2617, 0.5953], ["O", 0.1574, 0.8718, 0.601], ["Ti", 0.1841, 0.5277, 0.9044], ["Ti", 0.2387, 0.7489, 0.8355], ["O", 0.2552, 0.6486, 0.7939], ["O", 0.7097, 0.7212, 0.9012], ["Al", 0.0858, 0.8017, 0.911], ["O", 0.5729, 0.5276, 0.4681], ["O", 0.9918, 0.9748, 0.5481], ["Ti", 0.5891, 0.5417, 0.5254], ["O", 0.2628, 0.7168, 0.491], ["Al", 0.0924, 0.0719, 0.5186], ["O", 0.3655, 0.8297, 0.6103], ["Al", 0.0398, 0.5784, 0.598], ["Ti", 0.6473, 0.2381, 0.5316], ["Ti", 0.4891, 0.1109, 0.8492], ["O", 0.7552, 0.9069, 0.8351], ["O", 0.8856, 0.2352, 0.6193], ["O", 0.9404, 0.8811, 0.7797], ["O", 0.1284, 0.1236, 0.9888], ["O", 0.9979, 0.4443, 0.5653], ["Ti", 0.7762, 0.817, 0.7855], ["O", 0.4467, 0.6531, 0.7449], ["O", 0.7977, 0.5113, 0.9545], ["Al", 0.0011, 0.3296, 0.6069], ["O", 0.3602, 0.4706, 0.7194], ["Al", 0.2302, 0.7351, 0.6224], ["O", 0.5992, 0.2114, 0.5919], ["O", 0.5052, 0.1156, 0.7329], ["O", 0.2144, 0.8921, 0.923], ["O", 0.4436, 0.978, 0.4704], ["Al", 0.8762, 0.2072, 0.7448], ["O", 0.8671, 0.8816, 0.608], ["O", 0.3815, 0.3574, 0.5948], ["O", 0.9365, 0.5897, 0.7098], ["O", 0.3425, 0.0852, 0.8128], ["O", 0.4851, 0.503, 0.8053], ["O", 0.7975, 0.6419, 0.6387], ["O", 0.6526, 0.708, 0.7759], ["O", 0.9747, 0.4407, 0.4716], ["Al", 0.8598, 0.5413, 0.8258], ["O", 0.6939, 0.3823, 0.6492], ["O", 0.7149, 0.1765, 0.6972], ["O", 0.8781, 0.8783, 0.4455], ["O", 0.6815, 0.909, 0.7458], ["O", 0.3774, 0.7845, 0.8649], ["O", 0.0117, 0.5109, 0.8152], ["Al", 0.9911, 0.4465, 0.6963], ["O", 0.2264, 0.3055, 0.6734], ["O", 0.3749, 0.3679, 0.9835], ["Al", 0.4515, 0.4369, 0.8556], ["Ti", 0.9349, 0.7086, 0.6732], ["O", 0.5828, 0.3615, 0.7424], ["Ti", 0.7688, 0.7358, 0.5813], ["O", 0.1059, 0.4135, 0.7328], ["O", 0.5166, 0.7625, 0.6811], ["Ti", 0.0893, 0.3947, 0.7912], ["Ti", 0.3735, 0.8763, 0.9109], ["O", 0.9773, 0.2942, 0.9615], ["O", 0.9586, 0.2825, 0.786], ["Ti", 0.5343, 0.3688, 0.6111], ["Al", 0.5132, 0.8329, 0.6315], ["O", 0.431, 0.2757, 0.8421], ["Ti", 0.4912, 0.1014, 0.6145], ["O", 0.7184, 0.0371, 0.9514]]}, "structure_after_r2scan": {"lattice_angstrom": [[11.106, 0.0, 0.0], [0.0, 11.106, 0.0], [0.0, 0.0, 32.069]], "sites_fractional": [["Si", 0.9836, 0.9736, 0.4336], ["Ge", 0.2835, 0.2642, 0.4335], ["Si", 0.0112, 0.5139, 0.4294], ["Ge", 0.2271, 0.7249, 0.4362], ["Si", 0.5221, 0.0143, 0.4312], ["Ge", 0.723, 0.2382, 0.4344], ["Si", 0.4894, 0.4763, 0.4316], ["Ge", 0.7613, 0.7686, 0.4527], ["Si", 0.1252, 0.3696, 0.3902], ["Ge", 0.3836, 0.1208, 0.3863], ["Si", 0.119, 0.8694, 0.3901], ["Ge", 0.3822, 0.6249, 0.3919], ["Si", 0.621, 0.3736, 0.3868], ["Ge", 0.8799, 0.1256, 0.3933], ["Si", 0.6301, 0.8652, 0.3916], ["Ge", 0.8614, 0.6362, 0.3923], ["Si", 0.0022, 0.2473, 0.3477], ["Ge", 0.2445, 0.9967, 0.3473], ["Si", 0.999, 0.7436, 0.3474], ["Ge", 0.2487, 0.5007, 0.348], ["Si", 0.5031, 0.2488, 0.3448], ["Ge", 0.7464, 0.001, 0.3489], ["Si", 0.5038, 0.7512, 0.3477], ["Ge", 0.7492, 0.5024, 0.3469], ["Si", 0.1223, 0.125, 0.303], ["Ge", 0.3778, 0.375, 0.303], ["Si", 0.1223, 0.625, 0.303], ["Ge", 0.3778, 0.875, 0.303], ["Si", 0.6223, 0.125, 0.303], ["Ge", 0.8778, 0.375, 0.303], ["Si", 0.6223, 0.625, 0.303], ["Ge", 0.8778, 0.875, 0.303], ["Si", 0.0027, 0.0, 0.2597], ["Ge", 0.2472, 0.25, 0.2597], ["Si", 0.0027, 0.5, 0.2597], ["Ge", 0.2472, 0.75, 0.2597], ["Si", 0.5027, 0.0, 0.2597], ["Ge", 0.7472, 0.25, 0.2597], ["Si", 0.5027, 0.5, 0.2597], ["Ge", 0.7472, 0.75, 0.2597], ["Si", 0.1223, 0.375, 0.2164], ["Ge", 0.3778, 0.125, 0.2164], ["Si", 0.1223, 0.875, 0.2164], ["Ge", 0.3778, 0.625, 0.2164], ["Si", 0.6223, 0.375, 0.2164], ["Ge", 0.8778, 0.125, 0.2164], ["Si", 0.6223, 0.875, 0.2164], ["Ge", 0.8778, 0.625, 0.2164], ["Si", 0.0027, 0.25, 0.1732], ["Ge", 0.2472, 0.0, 0.1732], ["Si", 0.0027, 0.75, 0.1732], ["Ge", 0.2472, 0.5, 0.1732], ["Si", 0.5027, 0.25, 0.1732], ["Ge", 0.7472, 0.0, 0.1732], ["Si", 0.5027, 0.75, 0.1732], ["Ge", 0.7472, 0.5, 0.1732], ["Si", 0.1223, 0.125, 0.1299], ["Ge", 0.3778, 0.375, 0.1299], ["Si", 0.1223, 0.625, 0.1299], ["Ge", 0.3778, 0.875, 0.1299], ["Si", 0.6223, 0.125, 0.1299], ["Ge", 0.8778, 0.375, 0.1299], ["Si", 0.6223, 0.625, 0.1299], ["Ge", 0.8778, 0.875, 0.1299], ["Si", 0.9969, 0.0068, 0.0872], ["Ge", 0.2479, 0.2478, 0.087], ["Si", 0.0014, 0.5018, 0.0862], ["Ge", 0.2466, 0.7497, 0.086], ["Si", 0.5024, 0.9994, 0.0856], ["Ge", 0.7445, 0.2532, 0.0849], ["Si", 0.5018, 0.503, 0.0865], ["Ge", 0.7451, 0.7531, 0.0869], ["Si", 0.1242, 0.3748, 0.0449], ["Ge", 0.3877, 0.1307, 0.0412], ["Si", 0.1086, 0.8703, 0.0454], ["Ge", 0.3833, 0.6322, 0.0426], ["Si", 0.6145, 0.3767, 0.0408], ["Ge", 0.8784, 0.1321, 0.0417], ["Si", 0.6199, 0.875, 0.0418], ["Ge", 0.8792, 0.6325, 0.0437], ["Si", 0.0259, 0.2379, 0.0012], ["Ge", 0.2167, 0.0249, 0.0107], ["Si", 0.9682, 0.78, 0.9992], ["Ge", 0.2704, 0.4832, 0.0044], ["Si", 0.477, 0.2772, 0.9949], ["Ge", 0.7597, 0.9908, 0.0005], ["Si", 0.515, 0.7415, 0.9964], ["Ge", 0.7241, 0.5317, 0.0041], ["O", 0.545, 0.9972, 0.6434], ["O", 0.5277, 0.2106, 0.955], ["O", 0.9471, 0.7129, 0.5732], ["Al", 0.7403, 0.0833, 0.8338], ["Ti", 0.6098, 0.5277, 0.7653], ["O", 0.9501, 0.8613, 0.8827], ["O", 0.6268, 0.1096, 0.4416], ["O", 0.7454, 0.4951, 0.7903], ["O", 0.2269, 0.0369, 0.5402], ["O", 0.7462, 0.1491, 0.7806], ["Al", 0.9871, 0.9328, 0.8323], ["O", 0.434, 0.0315, 0.5661], ["Ti", 0.5275, 0.804, 0.7401], ["O", 0.1397, 0.897, 0.8326], ["Ti", 0.3789, 0.0884, 0.5116], ["O", 0.226, 0.5567, 0.9591], ["Al", 0.6648, 0.1751, 0.9299], ["O", 0.0051, 0.4708, 0.6424], ["O", 0.9568, 0.8561, 0.7004], ["O", 0.0301, 0.7375, 0.9571], ["O", 0.2959, 0.4841, 0.8736], ["O", 0.4289, 0.6053, 0.5426], ["O", 0.6312, 0.5827, 0.7107], ["O", 0.2015, 0.469, 0.5137], ["O", 0.448, 0.8134, 0.9592], ["Ti", 0.0542, 0.3926, 0.5176], ["O", 0.6134, 0.7862, 0.6024], ["O", 0.3059, 0.1042, 0.6242], ["Ti", 0.2623, 0.2704, 0.6259], ["O", 0.04, 0.2348, 0.5188], ["O", 0.9047, 0.2841, 0.8748], ["O", 0.8322, 0.7094, 0.8278], ["O", 0.2959, 0.6628, 0.6628], ["O", 0.387, 0.3824, 0.4466], ["O", 0.5171, 0.5426, 0.6406], ["Ti", 0.8836, 0.3772, 0.9186], ["O", 0.281, 0.2228, 0.7527], ["Al", 0.8038, 0.8016, 0.8725], ["O", 0.4966, 0.2027, 0.5123], ["O", 0.7555, 0.8707, 0.5382], ["O", 0.8762, 0.3385, 0.7059], ["O", 0.1708, 0.9877, 0.7465], ["O", 0.5709, 0.0486, 0.8134], ["O", 0.4265, 0.0326, 0.8957], ["O", 0.2701, 0.186, 0.481], ["O", 0.4682, 0.2621, 0.6563], ["Ti", 0.3137, 0.0499, 0.7591], ["O", 0.8658, 0.8758, 0.9869], ["Al", 0.009, 0.9638, 0.7367], ["O", 0.062, 0.7014, 0.6424], ["O", 0.0667, 0.032, 0.4681], ["O", 0.7191, 0.3028, 0.4846], ["Ti", 0.8188, 0.9975, 0.5614], ["Al", 0.7893, 0.2852, 0.6624], ["O", 0.5502, 0.497, 0.8928], ["Al", 0.674, 0.5565, 0.6597], ["O", 0.6489, 0.1489, 0.875], ["O", 0.0369, 0.468, 0.9056], ["O", 0.8007, 0.5076, 0.8773], ["Ti", 0.6834, 0.5705, 0.9112], ["Al", 0.2863, 0.2592, 0.8097], ["O", 0.9489, 0.1018, 0.729], ["Al", 0.3448, 0.552, 0.7754], ["O", 0.7508, 0.3006, 0.9379], ["Al", 0.6206, 0.0643, 0.7612], ["Al", 0.9826, 0.2182, 0.8355], ["O", 0.4181, 0.9123, 0.7559], ["O", 0.9165, 0.0755, 0.8377], ["O", 0.7065, 0.6329, 0.5452], ["Ti", 0.269, 0.6079, 0.5316], ["O", 0.1336, 0.2633, 0.8286], ["Al", 0.2446, 0.3616, 0.7264], ["Ti", 0.554, 0.2537, 0.7068], ["O", 0.1863, 0.6375, 0.5812], ["O", 0.1106, 0.6157, 0.4377], ["O", 0.1432, 0.6969, 0.8821], ["O", 0.6079, 0.6345, 0.9807], ["O", 0.5962, 0.4141, 0.5562], ["Al", 0.2798, 0.9758, 0.5893], ["O", 0.2543, 0.4153, 0.7891], ["Ti", 0.4229, 0.6079, 0.6876], ["Al", 0.0004, 0.8607, 0.5854], ["O", 0.7397, 0.1272, 0.5422], ["O", 0.1288, 0.2764, 0.5963], ["O", 0.1463, 0.8859, 0.6028], ["Ti", 0.1744, 0.5392, 0.9055], ["Ti", 0.2321, 0.7643, 0.8377], ["O", 0.2471, 0.6626, 0.7963], ["O", 0.7012, 0.7301, 0.9032], ["Al", 0.0795, 0.8137, 0.9131], ["O", 0.5637, 0.5346, 0.47], ["O", 0.9842, 0.9869, 0.548], ["Ti", 0.5779, 0.5553, 0.5272], ["O", 0.2543, 0.7245, 0.4912], ["Al", 0.087, 0.0826, 0.5187], ["O", 0.3544, 0.8433, 0.6124], ["Al", 0.029, 0.5927, 0.5991], ["Ti", 0.638, 0.2517, 0.5327], ["Ti", 0.4783, 0.1228, 0.8521], ["O", 0.7476, 0.9159, 0.837], ["O", 0.8767, 0.2497, 0.6202], ["O", 0.9323, 0.8906, 0.7817], ["O", 0.122, 0.1315, 0.9871], ["O", 0.9904, 0.4582, 0.566], ["Ti", 0.7672, 0.8246, 0.7872], ["O", 0.4375, 0.6636, 0.7467], ["O", 0.7923, 0.5197, 0.9548], ["Al", 0.9918, 0.3442, 0.6079], ["O", 0.348, 0.4837, 0.7216], ["Al", 0.2193, 0.7483, 0.6239], ["O", 0.59, 0.2254, 0.5934], ["O", 0.4945, 0.1245, 0.7356], ["O", 0.2075, 0.9031, 0.9279], ["O", 0.4401, 0.9828, 0.4719], ["Al", 0.8637, 0.2179, 0.7463], ["O", 0.8567, 0.9013, 0.6087], ["O", 0.3714, 0.3706, 0.5965], ["O", 0.926, 0.6014, 0.7116], ["O", 0.3326, 0.0963, 0.8148], ["O", 0.4748, 0.5129, 0.8067], ["O", 0.7864, 0.6591, 0.6404], ["O", 0.6428, 0.718, 0.7778], ["O", 0.969, 0.4492, 0.4721], ["Al", 0.8476, 0.5502, 0.827], ["O", 0.6877, 0.4011, 0.6479], ["O", 0.7021, 0.1915, 0.6963], ["O", 0.8789, 0.8849, 0.4493], ["O", 0.6717, 0.9187, 0.7483], ["O", 0.3697, 0.8, 0.868], ["O", 0.9994, 0.523, 0.8152], ["Al", 0.979, 0.4582, 0.6976], ["O", 0.2193, 0.3178, 0.6751], ["O", 0.37, 0.3698, 0.984], ["Al", 0.4416, 0.4477, 0.857], ["Ti", 0.9253, 0.7198, 0.6748], ["O", 0.5714, 0.3732, 0.7427], ["Ti", 0.7569, 0.7514, 0.5827], ["O", 0.094, 0.4234, 0.7339], ["O", 0.506, 0.7756, 0.683], ["Ti", 0.0763, 0.4048, 0.7921], ["Ti", 0.3661, 0.8887, 0.9143], ["O", 0.9776, 0.3096, 0.9626], ["O", 0.9445, 0.2938, 0.7878], ["Ti", 0.5249, 0.3819, 0.6128], ["Al", 0.5018, 0.8466, 0.6335], ["O", 0.4199, 0.287, 0.8438], ["Ti", 0.4822, 0.1139, 0.6151], ["O", 0.7162, 0.0402, 0.9516]]}, "definitions": "The barrier for holes is the channel's valence edge less the insulator's, and that for electrons is the insulator's conduction edge less the channel's. By our own rule, the glass's valence edge passes over one filled level for every 20 anions, which in oxides usually puts it 0.2 to 0.7 eV under the highest, and with nitrogen can put it further. Its conduction edge passes over up to as many empty levels that are spread over fewer than ten atoms.", "run_times": ["r²SCAN and HSE06 on the channel's crystal in our DFT code (8 atoms): 40 s on 16 vCPUs (AMD EPYC).", "melt, quench and vibrations of the glass with PET-MAD, 6 runs (110 atoms): 818 to 1,363 s each on 4 vCPUs (Intel Xeon).", "r²SCAN relaxation of the glass in our DFT code, 6 runs (110 atoms): 114 to 442 s each on 16 vCPUs (AMD EPYC, Intel Xeon).", "levels of the glass in our DFT code, once with HSE06 and twice with dielectric-dependent PBE0, 6 runs (110 atoms): 258 to 387 s each on 16 vCPUs (AMD EPYC, Intel Xeon).", "melt and quench of the insulator on the channel with PET-MAD, 10 runs (236 atoms): 1,101 to 1,605 s each on 16 vCPUs (AMD EPYC).", "r²SCAN relaxation of the stack in our DFT code, 10 runs (236 atoms): 175 to 924 s each on 16 vCPUs (AMD EPYC, Intel Xeon)."]}